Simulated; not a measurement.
{"formula": "Ba2N2I", "space_group": "C2/c", "property": "relaxed structure and formation energy", "method": {"name": "r²SCAN+rVV10", "program": "dft"}, "notes": ["A learned potential took the relaxation's first steps, and DFT finished it. No distortion of lower symmetry was looked for, except any that an order of spins or orbitals brings, so the crystal may be unstable against one.", "The values with spin–orbit coupling rest on a further run, with no atom moved and the spins started along c. All the others leave it out.", "The hull is built from a list of measured and predicted phases of these elements, in the same method. Most of those were relaxed by a learned potential and then loosely by DFT, which in a few left the potential's cell as it was.", "The states at the Fermi level are averaged over about 0.1 eV.", "The formation energy is relative to bcc Ba, N₂ molecules and solid I₂.", "Our list of phases has no other structure of this formula, so none was compared."], "caution": "Some of these results are doubtful; see the notes after them.", "structure": {"cell": {"a": 16.725, "b": 4.44, "c": 7.322, "beta": 100.47}, "sites": [["Ba", "8f", 0.1561, 0.2087, 0.1568], ["N", "8f", 0.2283, 0.3572, 0.5248], ["I", "4e", 0, 0.7154, 0.25]], "relaxed_in": "r²SCAN+rVV10", "before_relaxation": {"source": "a calculated one from the Alexandria database", "space_group": "C2/c", "cell": {"a": 16.838, "b": 4.545, "c": 7.485, "beta": 100.2}, "sites": [["Ba", "8f", 0.1566, 0.2124, 0.1529], ["N", "8f", 0.2297, 0.3582, 0.5244], ["I", "4e", 0, 0.7204, 0.25]]}}, "values": {"formation_energy_eV_per_atom": -1.251, "energy_above_hull_meV_per_atom": 0, "cohesive_energy_eV_per_atom": 4.35, "band_gap_eV": 0.0, "states_at_fermi_level_per_eV_per_atom": 0.34, "unenhanced_sommerfeld_coefficient_mJ_per_K2_per_mol_of_atoms": 0.79, "density_g_per_cm3": 5.34, "volume_Å3_per_atom": 26.73, "magnetic_order": "antiferromagnetic", "kind_of_order_is_decided_in_this_method": true, "net_moment_μB_per_formula_unit": 0.0, "formation_energy_with_spin_orbit_eV_per_atom": -1.245, "band_gap_with_spin_orbit_eV": 0.0, "states_at_fermi_level_with_spin_orbit_per_eV_per_atom": 0.34, "dimensions_of_bonding": 3, "is_polar": false, "nearest_neighbours_Å": {"N–N": 1.29, "Ba–N": 2.56, "Ba–I": 3.57}, "neighbours": {"Ba": "5 N at 2.56 to 3.02 Å and 3 I (1 at 3.57 and 2 at 3.60 Å)", "N": "1 N at 1.29 Å and 5 Ba at 2.56 to 3.02 Å", "I": "6 Ba (2 at 3.57 and 4 at 3.60 Å)"}, "shortest_distances_of_other_pairs_Å": {"Ba–Ba": 3.88}, "lowest_mixture_of_other_formulas": [{"formula": "BaN2", "space_group": "C2/c", "share_of_atoms": 0.45, "formation_energy_eV_per_atom": -0.758, "structure_is_from": "the Materials Project"}, {"formula": "Ba3NI3", "space_group": "C2/m", "share_of_atoms": 0.35, "formation_energy_eV_per_atom": -1.707, "structure_is_from": "OQMD"}, {"formula": "Ba2NI", "space_group": "R-3m", "share_of_atoms": 0.2, "formation_energy_eV_per_atom": -1.312, "structure_is_by_analogy": true}], "energy_above_that_mixture_meV_per_atom": -49}, "notes_on_the_results": {"notes": ["Through its 5 N and 3 I, Ba shares faces with 4 Ba, edges with 10 Ba, and corners with 3 Ba.", "The relaxed crystal is itself among the listed phases, one from Alexandria.", "Only some starts reach its moments, and DFT often gives such a metal moments that the real one lacks, so this one's may not be real.", "In its magnetic order, a distortion strains the crystal by up to 0.3%, which is averaged out in the structure that is given."], "on_the_method": {"known_error": "On compounds with a large volume per atom in our tests, it missed measured formation enthalpies by 0.06 eV per atom and volumes by 1.7% on average. Its competing phases and elements may have used any of our builds. Put on one zero, their energies agreed within 0.13 meV per atom in nine of ten, but about one magnetic run in fifty ended in another state."}}, "run_times": {"relaxation_and_ground_state": ["The learned potential PET-MAD, first guess at the structure, which DFT may not use (10 atoms): 11 s on 4 vCPUs (Intel Xeon).", "r²SCAN+rVV10 single point, 2 runs (10 atoms): 11 s (128 k-points, light settings) and 16 s (36 k-points, spin-polarised) on 4 vCPUs.", "r²SCAN+rVV10 single point, 13 runs (spin-polarised): from 8 s (10 atoms, 128 k-points, light settings) to 78 s (20 atoms, 192 k-points) on 16 vCPUs, summing to 5.0 min.", "r²SCAN+rVV10 relaxation, 2 runs (spin-polarised): 25 s (10 atoms, 162 k-points, 6 steps) and 43 s (20 atoms, 90 k-points, 5 steps) on 16 vCPUs (AMD EPYC).", "r²SCAN+rVV10 single point with band energies (20 atoms, 192 k-points, bands at 258 k-points, spin-polarised): 2.8 min on 16 vCPUs (Intel Xeon).", "r²SCAN+rVV10 single point with density of states (20 atoms, 48 k-points, 384-point k-mesh for the density of states, spin-polarised): 49 s on 16 vCPUs (AMD EPYC).", "r²SCAN+rVV10+SOC single point with density of states (20 atoms, 48 k-points, 384-point k-mesh for the density of states): 3.9 min on 16 vCPUs (AMD EPYC).", "Together these used 3.7 vCPU-hours."]}}